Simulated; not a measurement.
{"formula": "Al2CrS4", "space_group": "P-1", "property": "magnetic ordering temperature, exchange couplings and magnons", "method": {"name": "r²SCAN linear response, with a classical Monte Carlo", "program": "The DFT code and UppASD 6.0.2"}, "notes": ["These values belong to the calculated collinear order, which may well not be the real one, and another order would have others.", "The spins are turned slightly, with all the electrons free to relax, and the energy is mapped on E = −Σ J e·e over pairs of unit vectors, so a positive J favours parallel spins.", "The model leaves out anisotropy, which can hold a collinear order against a small gain.", "The Curie–Weiss temperature is much rougher than an ordering temperature, and can have the wrong sign where couplings compete.", "A coupling's neighbours are the number of such pairs that an atom of its first site has, on average.", "With the same couplings, quantum spins S would have mean-field and Curie–Weiss temperatures (S + 1)/S times as large as these classical ones.", "The remaining notes are on the crystal's structure and ground state.", "r²SCAN can choose the wrong magnetic order, or give one to a crystal that really has none."], "caution": "Some of these results are doubtful; see the notes after them.", "values": {"neel_temperature_K": null, "mean_field_temperature_K": null, "curie_weiss_temperature_K": -198, "model_keeps_the_order": false, "magnon_bandwidth_meV": null, "mean_spins_with_what_they_induce_μB": {"Cr": 3.94}, "chief_couplings": [{"pair": "Cr–Cr", "distance_Å": 3.53, "neighbours": 2, "spins": "opposed", "J_meV": -20.2}, {"pair": "Cr–Cr", "distance_Å": 5.97, "neighbours": 2, "spins": "parallel", "J_meV": -0.49}, {"pair": "Cr–Cr", "distance_Å": 6.69, "neighbours": 2, "spins": "opposed", "J_meV": 2.2}, {"pair": "Cr–Cr", "distance_Å": 6.84, "neighbours": 2, "spins": "opposed", "J_meV": -1.0}, {"pair": "Cr–Cr", "distance_Å": 7.09, "neighbours": 2, "spins": "parallel", "J_meV": -3.0}, {"pair": "Cr–Cr", "distance_Å": 8.94, "neighbours": 2, "spins": "opposed", "J_meV": -2.6}]}, "structure": {"cell": {"a": 3.529, "b": 5.975, "c": 6.686, "alpha": 64.12, "beta": 78.97, "gamma": 88.15}, "sites": [["Al", "2i", 0.2506, 0.2504, 0.4719], ["Cr", "1a", 0, 0, 0], ["S", "2i", 0.1648, 0.8117, 0.7391], ["S", "2i", 0.3313, 0.6956, 0.2869]], "relaxed_in": "r²SCAN", "starting_structure": "a calculated one from the Alexandria database"}, "ground_state": {"method": "r²SCAN", "program": "dft", "energy_above_hull_meV_per_atom": 45, "magnetic_order": "antiferromagnetic"}, "notes_on_the_results": {"notes": ["In this calculation it is an insulator.", "All of one atom's couplings add up to: Cr +34.8 meV. In such a sum each counts as positive where it favours this order. The model fades them out between 7 and 14 Å, and each sum is of the faded ones, though the chief couplings are given whole. In the model, parallel spins lie 43 meV per spin above this order, with the structure held.", "Cooled in UppASD, the model ends in another collinear order, 7.3 meV per spin below this order. That gain is 29.4% of the cooled state's energy. In that state the Cr–Cr pairs at 6.69 Å that are opposed in this order have a mean cosine of +1.00, and the Cr–Cr pairs at 7.09 Å that are parallel in this order have a mean cosine of −1.00.", "In a classical Monte Carlo (UppASD) the cooled state orders at 100 K, against 191 K in mean field. Since that state isn't the collinear order that was calculated, neither of its temperatures is given as a value. Couplings from small turns may not hold so far from the calculated order, so they suggest only that turning some spins would lower it.", "The response is on a k-mesh of 120 points, with a smearing of 0.05 eV.", "For Cr, Mn, Fe and Ni, r²SCAN's couplings are usually too strong (judging by Alaei et al., arXiv:2504.15764). Classical spins order too low, which partly hides that in the temperature.", "The remaining notes are on the crystal's structure and ground state.", "The crystal's relaxation began in space group C2/m with 7 atoms in the primitive cell, and didn't keep that symmetry.", "Another structure of this formula, one from the Materials Project in space group Imma, lies 11 meV per atom below the crystal.", "Against the structure on which the magnetic orders were first compared, the lowest one's relaxation strains the crystal by up to 6.0% and shifts atoms by up to 0.12 Å.", "Without a U, the gap in r²SCAN of a compound with moments on an open d shell can be several times too narrow."]}, "run_times": {"this_property": ["r²SCAN single point (14 atoms, 64 k-points, spin-polarised, light settings): 4 s on 16 vCPUs (Intel Xeon).", "r²SCAN single point with exchange couplings (14 atoms, 120 k-points, spin-polarised): 2.3 min on 16 vCPUs (Intel Xeon).", "UppASD, classical Heisenberg Monte Carlo temperature scan with the model's ground state (2 spins and 94 couplings per cell, supercells of some thousands of spins): 2.2 min on 2 vCPUs (AMD EPYC).", "Together these used 43 vCPU-minutes."]}}